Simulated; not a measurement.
{"formula": "SnTa2O6", "space_group": "C2/c", "property": "point defect", "of": {"defect": "In on Sn's site"}, "method": {"name": "HSE06 supercell at one k-point, with the atoms held where r²SCAN left them after a search in PBEsol, and corrected for its size", "program": "VASP 6.6.1, with our DFT code for the band gap and the permittivities, and pydefect 0.10.1 for the correction", "known_error": "Twenty donors' levels were 0.13 eV from measured ones on average, but the eight deeper than 0.1 eV were 0.3 off and the worst 1.2."}, "notes": ["Charges from +1 to −1 were calculated, in a supercell of 72 atoms whose images lie 10.4 Å apart. There, at one mean-value k-point, away from Γ, VASP relaxed seven defect structures with PBEsol, and then, with r²SCAN, the best at each charge that the defect held. A relaxation stops, often at its first step in the second functional, once it is predicted to gain under 4 meV more in the first or 8 meV in the second, and that gain is counted. One that runs out of steps may have up to 50 meV left. The size correction (after Kumagai and Oba) uses a static permittivity of 21 to 123 by axis.", "Only the nearest neighbours are listed, so longer bonds may be left out.", "In such a compound of Ta, HSE06's gap may be too wide as well as too narrow, and the levels' depths err with it.", "The remaining notes are on the crystal's structure and ground state.", "The gap in r²SCAN is typically 20 to 30% too narrow, by our tests."], "structure": {"cell": {"a": 17.264, "b": 4.87, "c": 5.556, "beta": 91.38}, "sites": [["Sn", "4e", 0, 0.2289, 0.25], ["Ta", "8f", 0.1699, 0.2434, 0.6635], ["O", "8f", 0.073, 0.08, 0.5945], ["O", "8f", 0.1442, 0.4594, 0.928], ["O", "8f", 0.2188, 0.062, 0.3515]], "relaxed_in": "r²SCAN", "starting_structure": "a calculated one from the Materials Project"}, "values": {"host_band_gap_eV": 3.03, "stable_charges": [1, 0, -1], "transition_levels": [{"charges": "+1/0", "above_valence_band_eV": 1.0, "below_conduction_band_eV": 2.03}, {"charges": "0/-1", "above_valence_band_eV": 1.39, "below_conduction_band_eV": 1.64}]}, "ground_state": {"method": "r²SCAN", "program": "our DFT code", "energy_above_hull_meV_per_atom": 0, "magnetic_order": "none"}, "notes_on_the_results": {"notes": ["VASP then ran HSE06 on three of the defect's structures and on the perfect cell, with the atoms held. Those are the states that were stable in r²SCAN or might become so, and the hybrid hasn't tested any other charge. The valence-band top is the perfect cell's highest level, moved by r²SCAN's step from its k-point to the true top, and the gap of 3.0 eV is HSE06's by our DFT code. These values leave out spin–orbit coupling, which narrows the ground state's gap by 0.05 eV.", "As the Fermi level rises through the gap, the defect's charge goes from +1 to 0, then −1. (+1/0) lies 1.00 eV above the valence-band top and 2.03 eV below the conduction-band bottom. (0/−1) lies 1.39 eV above the valence-band top and 1.64 eV below the conduction-band bottom.", "Counting from the valence-band top, the study from r²SCAN's energies, in the same gap, has (+1/0) at 0.92 eV; (0/−1) at 1.39 eV.", "At a charge of −1, it has 4 O at 2.38 to 2.54 Å, where Sn had 4 O at 2.16 to 2.38 Å, and lies 0.3 Å off the site. At a charge of 0, with one unpaired electron and 60% of the atoms' spin on one In, it has 4 O at 2.18 to 2.34 Å, where Sn had 4 O at 2.16 to 2.38 Å. At a charge of +1, it has 4 O at 2.05 to 2.16 Å, where Sn had 4 O at 2.16 to 2.38 Å, and lies 0.3 Å off the site.", "The remaining notes are on the crystal's structure and ground state.", "The crystal's relaxation began in space group Cc with 18 atoms in the primitive cell, and ended within 0.03 Å of the higher symmetry of space group C2/c."]}, "run_times": {"this_property": ["Our DFT code, r²SCAN single point (18 atoms, 36 k-points): 8 s on 4 vCPUs (AMD EPYC).", "Our DFT code, HSE06 single point with band energies (18 atoms, 36 k-points, bands at 3 k-points): 67 s on 16 vCPUs (AMD EPYC).", "Our DFT code, r²SCAN single point with band energies (18 atoms, 100 k-points, bands at 4 k-points): 13 s on 4 vCPUs (AMD EPYC).", "Our DFT code, r²SCAN DFPT Γ-point phonons, permittivity and Born charges with their ground state (18 atoms, 72 k-points, further k-points of its own for the field's response): 49 s on 16 vCPUs (AMD EPYC).", "pydefect, finite-size charge corrections, 8 runs: 2 to 4 s each on 4 vCPUs (AMD EPYC), summing to 25 s.", "Its runs, timed or not, include those on the perfect crystal, and the semilocal search for the defect's structures."]}}